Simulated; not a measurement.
{"formula": "LiTiSn(PO4)3", "space_group": "R3c", "property": "electric field gradients and quadrupole couplings", "method": {"name": "r²SCAN", "program": "dft", "known_error": "In our tests on 74 crystals, 83 quadrupole couplings of various elements lay typically 10% from the measured ones, and within 25% four times in five, though small ones can be far off."}, "notes": ["The gradients are for atoms at rest. Vzz is the tensor's principal value of largest size. A coupling is the size of eQVzz/h, for the isotope's tabulated quadrupole moment Q (Stone, IAEA, INDC(NDS)-0833, 2021). A site's number counts its element's sites in the structure's order.", "Spin–orbit coupling is left out, which can move the gradients at and beside Sn. In our tests it moved some heavy elements' by next to nothing, and Bi's in Bi₂Se₃ by over half.", "The remaining notes are on the crystal's structure and ground state.", "In a wide-gap oxide of Ti, V, Nb, Ta, Mo or W, the gap in r²SCAN is typically 0 to 15% below the measured edge of absorption, by our tests."], "structure": {"cell": {"a": 8.62, "c": 21.087}, "sites": [["Li", "6a", 0, 0, 0.0039], ["Ti", "6a", 0, 0, 0.1404], ["Sn", "6a", 0, 0, 0.3567], ["P", "18b", 0.0051, 0.2956, 0.2477], ["O", "18b", 0.0056, 0.1896, 0.189], ["O", "18b", 0.0173, 0.1889, 0.9185], ["O", "18b", 0.1336, 0.4701, 0.975], ["O", "18b", 0.1734, 0.4816, 0.2445]], "relaxed_in": "r²SCAN", "starting_structure": "a calculated one from the Materials Project"}, "values": {"sites": {"Li": {"Vzz_1e21_V_per_m2": 0.016, "asymmetry": 0.0, "isotope": "7Li", "quadrupole_coupling_size_MHz": 0.016, "highest_NQR_line_MHz": 0.008}, "Ti": {"Vzz_1e21_V_per_m2": -0.43, "asymmetry": 0.0, "Vzz_axis": "along c", "isotope": "49Ti", "quadrupole_coupling_size_MHz": 2.54, "highest_NQR_line_MHz": 0.544}, "Sn": {"Vzz_1e21_V_per_m2": 1.11, "asymmetry": 0.0}, "P": {"Vzz_1e21_V_per_m2": 1.09, "asymmetry": 0.41}, "O1": {"Vzz_1e21_V_per_m2": 9.89, "asymmetry": 0.06, "isotope": "17O", "quadrupole_coupling_size_MHz": 6.12, "highest_NQR_line_MHz": 1.84}, "O2": {"Vzz_1e21_V_per_m2": 10.8, "asymmetry": 0.55, "isotope": "17O", "quadrupole_coupling_size_MHz": 6.67, "highest_NQR_line_MHz": 1.9}, "O3": {"Vzz_1e21_V_per_m2": 12.1, "asymmetry": 0.19, "isotope": "17O", "quadrupole_coupling_size_MHz": 7.51, "highest_NQR_line_MHz": 2.24}, "O4": {"Vzz_1e21_V_per_m2": 9.44, "asymmetry": 0.4, "isotope": "17O", "quadrupole_coupling_size_MHz": 5.84, "highest_NQR_line_MHz": 1.7}}}, "ground_state": {"method": "r²SCAN", "program": "dft", "energy_above_hull_meV_per_atom": 7, "magnetic_order": "none"}, "run_times": {"this_property": ["r²SCAN single point with electric field gradients (36 atoms, 108 k-points): 17 s on 16 vCPUs (Intel Xeon)."]}}